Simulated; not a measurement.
{"series": "The asymmetric 21.8° boundary (1 -5 3)/(1 -17 5) (Σ21) in cubic conductors", "what_changes": "the conductor", "about": "These values are gathered from the members' own records, and the series may have further members that aren't given here. A pair of members is compared in the methods that have both. The methods disagree on it if two put it in opposite orders, each by more than any stated margin, and it's otherwise too close to tell if one is within that margin. Signs are counted likewise. A percentage is null where the mean size is within the margin. Agreement between methods doesn't show that they're right.", "quantities": [{"quantity": "the specific resistance at 300 K, in fΩ m²", "methods_and_checks": [{"for": ["Cu (fcc)", "Al (fcc)", "Ir (fcc)", "Mo (bcc)", "Rh (fcc)", "W (bcc)"], "about": "Plane-wave DFT, of one flat boundary in a small repeat, which r²SCAN relaxed from learned potentials' proposals. A resistance is from the Landauer transmission, and leaves out the perfect crystals' ballistic one. This method missed its lab check. As a share of what measured polycrystals show for each boundary crossed, which is itself uncertain by up to twofold, the median resistance of three to five clean general boundaries was about 110% in Al, 30% in Cu and 30% in Ni. Against less certain measurements it was about 110% in Ag, 50% in Au and 90% in Mo. In Zn the search gave too few boundaries to compare. Earlier studies by this method missed too, as real boundaries in bulk metals resisted more than the calculated ones. These energies haven't been compared with measurements."}, {"for": ["Al3Sc (L12)", "IrAl (CsCl type)", "NiAl (CsCl type)", "NiSi2 (fluorite)", "RhAl (CsCl type)", "RuAl (CsCl type)"], "about": "Plane-wave DFT, of one flat boundary in a small repeat, which r²SCAN relaxed from learned potentials' proposals. A resistance is from the Landauer transmission, and leaves out the perfect crystals' ballistic one. We found no usable measurement of the resistance of a boundary or fault in such a compound. On elemental metals' clean boundaries this method missed its lab check, as in earlier studies, since real polycrystals resisted up to several times as much. These energies haven't been compared with measurements."}, {"for": ["CoAl (CsCl type)"], "about": "A resistance is from the Landauer transmission, and leaves out the perfect crystals' ballistic one. We found no usable measurement of the resistance of a boundary or fault in such a compound. On elemental metals' clean boundaries this method missed its lab check, as in earlier studies, since real polycrystals resisted up to several times as much. These energies haven't been compared with measurements."}], "members": [{"member": "Cu (fcc)", "r²SCAN": 0.137, "PBEsol": 0.137, "LAK": 0.141}, {"member": "Al (fcc)", "r²SCAN": 0.324, "PBEsol": 0.289, "LAK": 0.332}, {"member": "Al3Sc (L12)", "r²SCAN": 1.65, "PBEsol": 1.62, "LAK": 1.67}, {"member": "CoAl (CsCl type)"}, {"member": "Ir (fcc)", "r²SCAN": 0.487, "PBEsol": 0.478, "LAK": 0.509, "PBEsol+SOC": 0.517}, {"member": "IrAl (CsCl type)", "note": "In r²SCAN, PBEsol, LAK and PBEsol+SOC: a crystal's potential in the slab strays from its bulk's by over 0.15 eV somewhere, so the slab may be too short.", "r²SCAN": 6.2, "PBEsol": 5.66, "LAK": 7.78, "PBEsol+SOC": 6.63}, {"member": "Mo (bcc)", "note": "In PBEsol: a crystal's potential in the slab strays from its bulk's by over 0.15 eV somewhere, so the slab may be too short.", "r²SCAN": 0.845, "PBEsol": 0.808, "LAK": 0.893}, {"member": "NiAl (CsCl type)", "note": "Atoms in the middle between the two boundaries lie up to 0.2 Å from the crystal's sites, so the junction is strained where it meets the perfect crystals, and a longer cell may give other values. In r²SCAN and PBEsol: a crystal's potential in the slab strays from its bulk's by over 0.15 eV somewhere, so the slab may be too short.", "r²SCAN": 0.65, "PBEsol": 0.619, "LAK": 0.699}, {"member": "NiSi2 (fluorite)", "r²SCAN": 3.25, "PBEsol": 2.66, "LAK": 3.67}, {"member": "Rh (fcc)", "r²SCAN": 0.338, "PBEsol": 0.349, "LAK": 0.327}, {"member": "RhAl (CsCl type)", "r²SCAN": 3.12, "PBEsol": 3.01, "LAK": 3.3}, {"member": "RuAl (CsCl type)", "note": "Fewer than two of the independent searches ended on a form that r²SCAN puts within 0.03 J/m² of this one, so a lower one may well exist. In r²SCAN another form, within 0.04 J/m² of this one, resists 12% less.", "r²SCAN": 1.39, "PBEsol": 1.32, "LAK": 1.48}, {"member": "W (bcc)", "note": "In r²SCAN, PBEsol and PBEsol+SOC: a crystal's potential in the slab strays from its bulk's by over 0.15 eV somewhere, so the slab may be too short.", "r²SCAN": 1.35, "PBEsol": 1.24, "LAK": 1.57, "PBEsol+SOC": 1.52}]}, {"quantity": "the energy, in J/m²", "methods_and_checks": [{"for": ["Cu (fcc)", "Al (fcc)", "Ir (fcc)", "Mo (bcc)", "Rh (fcc)", "W (bcc)"], "about": "Plane-wave DFT, of one flat boundary in a small repeat, which r²SCAN relaxed from learned potentials' proposals. A resistance is from the Landauer transmission, and leaves out the perfect crystals' ballistic one. This method missed its lab check. As a share of what measured polycrystals show for each boundary crossed, which is itself uncertain by up to twofold, the median resistance of three to five clean general boundaries was about 110% in Al, 30% in Cu and 30% in Ni. Against less certain measurements it was about 110% in Ag, 50% in Au and 90% in Mo. In Zn the search gave too few boundaries to compare. Earlier studies by this method missed too, as real boundaries in bulk metals resisted more than the calculated ones. These energies haven't been compared with measurements."}, {"for": ["Al3Sc (L12)", "IrAl (CsCl type)", "NiAl (CsCl type)", "NiSi2 (fluorite)", "RhAl (CsCl type)", "RuAl (CsCl type)"], "about": "Plane-wave DFT, of one flat boundary in a small repeat, which r²SCAN relaxed from learned potentials' proposals. A resistance is from the Landauer transmission, and leaves out the perfect crystals' ballistic one. We found no usable measurement of the resistance of a boundary or fault in such a compound. On elemental metals' clean boundaries this method missed its lab check, as in earlier studies, since real polycrystals resisted up to several times as much. These energies haven't been compared with measurements."}, {"for": ["CoAl (CsCl type)"], "about": "A resistance is from the Landauer transmission, and leaves out the perfect crystals' ballistic one. We found no usable measurement of the resistance of a boundary or fault in such a compound. On elemental metals' clean boundaries this method missed its lab check, as in earlier studies, since real polycrystals resisted up to several times as much. These energies haven't been compared with measurements."}], "members": [{"member": "Cu (fcc)", "r²SCAN": 0.8, "PBEsol": 0.83, "RPBE": 0.65}, {"member": "Al (fcc)", "r²SCAN": 0.57, "PBEsol": 0.48, "RPBE": 0.43}, {"member": "Al3Sc (L12)", "r²SCAN": 1.12, "PBEsol": 1.07, "RPBE": 0.93}, {"member": "CoAl (CsCl type)"}, {"member": "Ir (fcc)", "r²SCAN": 1.73, "PBEsol": 1.86, "RPBE": 1.57}, {"member": "IrAl (CsCl type)", "note": "In r²SCAN, PBEsol, LAK and PBEsol+SOC: a crystal's potential in the slab strays from its bulk's by over 0.15 eV somewhere, so the slab may be too short.", "r²SCAN": 1.64, "PBEsol": 1.6, "RPBE": 1.39}, {"member": "Mo (bcc)", "note": "In PBEsol: a crystal's potential in the slab strays from its bulk's by over 0.15 eV somewhere, so the slab may be too short.", "r²SCAN": 2.13, "PBEsol": 2.07, "RPBE": 1.91}, {"member": "NiAl (CsCl type)", "note": "Atoms in the middle between the two boundaries lie up to 0.2 Å from the crystal's sites, so the junction is strained where it meets the perfect crystals, and a longer cell may give other values. In r²SCAN and PBEsol: a crystal's potential in the slab strays from its bulk's by over 0.15 eV somewhere, so the slab may be too short.", "r²SCAN": 1.35, "PBEsol": 1.27, "RPBE": 1.11}, {"member": "NiSi2 (fluorite)", "r²SCAN": 1.04, "PBEsol": 1.02, "RPBE": 0.88}, {"member": "Rh (fcc)", "r²SCAN": 1.39, "PBEsol": 1.53, "RPBE": 1.25}, {"member": "RhAl (CsCl type)", "r²SCAN": 1.75, "PBEsol": 1.7, "RPBE": 1.48}, {"member": "RuAl (CsCl type)", "note": "Fewer than two of the independent searches ended on a form that r²SCAN puts within 0.03 J/m² of this one, so a lower one may well exist. In r²SCAN another form, within 0.04 J/m² of this one, resists 12% less.", "r²SCAN": 1.72, "PBEsol": 1.7, "RPBE": 1.53}, {"member": "W (bcc)", "note": "In r²SCAN, PBEsol and PBEsol+SOC: a crystal's potential in the slab strays from its bulk's by over 0.15 eV somewhere, so the slab may be too short.", "r²SCAN": 2.79, "PBEsol": 2.65, "RPBE": 2.48}]}]}